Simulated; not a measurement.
{"formula": "BaNdMn2O6", "space_group": "P4/mmm", "property": "electric field gradients and quadrupole couplings", "method": {"name": "r²SCAN+U (U = 1.7 eV on Mn)", "program": "our DFT code", "known_error": "In our tests on 74 crystals, none a known magnet or with a U, 83 quadrupole couplings lay typically 10% from the measured ones, but small ones can be far off, and in four salts with nearly degenerate d orbitals Fe's Mössbauer splittings were mostly 1.6 to 3 times too large."}, "notes": ["The gradients are those of the magnetic state, whose order, uneven filling of the orbitals or slight distortion can give a site a gradient or an asymmetry that the structure's symmetry forbids.", "In our tests on five metals of lanthanides with 4f in the core, each relaxed in both codes, our DFT code's and VASP's gradients at atoms other than the lanthanide and Pt differed by up to a quarter, and small ones and their asymmetries by more.", "The remaining notes are on the crystal's structure and ground state.", "Nd is calculated as trivalent, with its 4f electrons held in the core, so their moment and levels are left out. Its PAW file is pslibrary's, regenerated with an added f projector that was set by agreement with VASP.", "r²SCAN+U can choose the wrong magnetic order, or give one to a crystal that really has none."], "caution": "Some of these results are doubtful; see the notes after them.", "values": {"sites": null}, "structure": {"cell": {"a": 3.892, "c": 7.787}, "sites": [["Ba", "1a", 0, 0, 0], ["Nd", "1b", 0, 0, 0.5], ["Mn", "2h", 0.5, 0.5, 0.2536], ["O", "1c", 0.5, 0.5, 0], ["O", "1d", 0.5, 0.5, 0.5], ["O", "4i", 0, 0.5, 0.273]], "relaxed_in": "r²SCAN+U (U = 1.7 eV on Mn)", "starting_structure": "a calculated one from the Materials Project"}, "ground_state": {"method": "r²SCAN+U", "program": "our DFT code", "energy_above_hull_meV_per_atom": 12, "magnetic_order_without_4f_moments": "ferromagnetic"}, "notes_on_the_results": {"notes": ["The gradients are for atoms at rest. Vzz is the tensor's principal value of largest size, in 10²¹ V/m², and η its asymmetry. C_Q is the size of eQVzz/h, for ⁵⁵Mn, which has spin 5/2 and Q = +330 mb (Stone, IAEA, INDC(NDS)-0833, 2021). A site's number counts its element's sites in the structure's order. None is given as a value, since a gradient at Mn didn't settle.", "The gradient at Mn didn't settle, since its Vzz of about −0.49 changes by 0.34 on a coarser mesh of k-points.", "Vzz at other sites: Ba +4.37, Nd −1.82, O1 +10.9, O2 +9.63, O3 +9.53. Vzz at Nd is unsure, since the 4f electrons are frozen as a round shell, which leaves out their own gradient.", "At another element's site that isn't called unsure, a coarser mesh of k-points may change the gradient by up to a quarter, or by 0.04 × 10²¹ V/m² where it is small.", "The remaining notes are on the crystal's structure and ground state.", "The Mn ions lie on a symmetry axis and, by a rough count from the net moment, may have their d level partly filled, and no run started from a Jahn–Teller distortion that alternates from ion to ion. So r²SCAN+U could have missed a gap that needs such a distortion, or an order of the orbitals or charges.", "The electrons with a U may settle in several states, and this is the lowest that a search found in this cell.", "The crystal comes out as a metal with its U, which suits insulators: a U favours moments, and an order of charges or orbitals that would open a gap can be missed."]}, "run_times": {"this_property": ["Our DFT code, r²SCAN+U single point with electric field gradients, 2 runs (10 atoms, spin-polarised): 22 s (1,536 k-points) and 40 s (3,388 k-points) on 16 vCPUs (AMD EPYC)."]}}